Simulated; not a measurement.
{"formula": "RbSc(SeO3)2", "space_group": "P6_3mc", "property": "refractive index and optical absorption", "method": {"name": "r²SCAN by independent particles, moved to HSE06's gap, without excitons, local fields, phonons or spin–orbit coupling", "program": "dft", "known_error": "In our tests on 54 crystals with direct gaps over 1.2 eV, it missed the refractive index measured below the gap by 3% on average, while Abbe numbers were about a quarter too high, and absorption near the edge was often only half the measured."}, "notes": ["Local fields, which are strong in a molecule or a molecular ion, would lower the index most along its bonds, and can halve the birefringence.", "The remaining notes are on the crystal's structure and ground state.", "The gap in r²SCAN is typically 20 to 30% too narrow, by our tests."], "values": {"refractive_index_at_long_wavelengths": 1.76, "electronic_permittivity": 3.12, "refractive_index_at_589_nm": 1.79, "refractive_index_at_589_nm_by_polarisation": {"across c": 1.85, "along c": 1.68}, "birefringence_at_long_wavelengths": 0.16, "birefringence_at_589_nm": 0.173, "abbe_number": 40, "onset_of_direct_absorption_at_1_per_μm_eV": 6.13, "onset_above_band_gap_eV": 0.2, "onset_of_direct_absorption_at_10_per_μm_eV": 6.3, "direct_absorption_at_589_nm_per_μm": 0, "efficiency_of_an_ideal_solar_cell_0.5_μm_thick_by_direct_absorption_percent": 0.0}, "structure": {"cell": {"a": 5.622, "c": 12.263}, "sites": [["Rb", "2b", "1/3", "2/3", 0], ["Sc", "2b", "1/3", "2/3", 0.3092], ["Se", "2a", 0, 0, 0.3441], ["Se", "2b", "1/3", "2/3", 0.6527], ["O", "6c", 0.1559, 0.8441, 0.4084], ["O", "6c", 0.4904, 0.5096, 0.7119]], "relaxed_in": "r²SCAN", "starting_structure": "a measured one from the Crystallography Open Database"}, "ground_state": {"method": "r²SCAN", "program": "dft", "energy_above_hull_meV_per_atom": 0, "magnetic_order": "none"}, "notes_on_the_results": {"notes": ["Every transition is moved up by 1.22 eV, which makes the least direct gap 5.95 eV, as in HSE06. That is also its band gap, to within 0.02 eV.", "The transition across r²SCAN's least direct gap, at Γ, is forbidden or nearly so: its Kane energy 2|p|²/m is under 0.01 eV. The first transition at that point whose mean Kane energy is 1 eV or more lies 0.83 eV higher.", "The polarisations' onsets lie close together: their spread, from where one reaches 1 per μm to where all do, is 0.03 eV.", "Up to 13 eV, the mean ε₂, smoothed, has peaks of 4.7 at 7.4 eV, 3.8 at 8.3 eV, 3.1 at 12.0 eV and 3.9 at 12.7 eV.", "The onsets share the error of HSE06's gap. In our tests on crystals other than halides to which it gave 4 to 6 eV, HSE06 missed 14 measured band gaps by 0.4 eV on average, nearly always too narrow, and 28 edges of absorption by as much, either way."]}, "run_times": {"this_property": ["HSE06 single point with band energies (20 atoms, 32 k-points, bands at 3 k-points): 43 s on 16 vCPUs (AMD EPYC).", "r²SCAN single point with independent-particle optics, 2 runs (20 atoms, 75 k-points): 30 s (1 k-point for the optics, 52 empty bands) and 10 min (78 empty bands) on 4 vCPUs (AMD EPYC).", "Together these used 55 vCPU-minutes."]}}